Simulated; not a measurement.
{"formula": "Cs3LiTi7O16", "space_group": "P1", "property": "point defect", "of": {"defect": "N on O's site", "site": ["O", "1a", 0.4502, 0.3349, 0.5756]}, "method": {"name": "HSE06 supercell at one k-point, with the atoms held where r²SCAN left them after a search in PBEsol, and corrected for its size", "program": "VASP 6.6.1, with our DFT code for the band gap and the permittivities, and pydefect 0.10.1 for the correction"}, "notes": ["Charges from +3 to −1 were calculated, in a supercell of 81 atoms whose images lie 10.3 Å apart. There, at one mean-value k-point, away from Γ, VASP relaxed 22 defect structures with PBEsol, and then, with r²SCAN, the best at each charge that the defect held. A relaxation stops, often at its first step in the second functional, once it is predicted to gain under 4 meV more in the first or 8 meV in the second, and that gain is counted. One that runs out of steps may have up to 50 meV left. The size correction (after Kumagai and Oba) uses a static permittivity of 9 to 55 by axis. Of three sites it is on the one that is lowest at a charge of −1, by 0.21 and 1.22 eV in PBEsol. Its other charges were started only there, and on another site its levels may differ. Of the 16 sites that O has, only three were calculated.", "VASP then ran HSE06 on six of the defect's structures and on the perfect cell, with the atoms held. Those are the states that were stable in r²SCAN or might become so, and the hybrid hasn't tested any other charge. The valence-band top is the perfect cell's highest level, moved by r²SCAN's step from its k-point to the true top, and the gap of 4.6 eV is HSE06's by our DFT code.", "The remaining notes are on the crystal's structure and ground state.", "In a wide-gap oxide of Ti, V, Nb, Ta, Mo or W, the gap in r²SCAN is typically 0 to 15% below the measured edge of absorption, by our tests."], "caution": "Some of these results are doubtful; see the notes after them.", "structure": {"cell": {"a": 7.06, "b": 7.089, "c": 8.819, "alpha": 103.73, "beta": 89.93, "gamma": 114.7}, "sites": [["Cs", "1a", 0, 0, 0], ["Cs", "1a", 0.311, 0.6888, 1.0077], ["Cs", "1a", 0.6946, 0.318, 1.0157], ["Li", "1a", 0.0445, 0.6405, 0.3747], ["Ti", "1a", -0.0431, 0.3567, 0.6179], ["Ti", "1a", 0.2035, 0.0981, 0.6194], ["Ti", "1a", 0.285, 0.3971, 0.3735], ["Ti", "1a", 0.449, 0.8498, 0.6183], ["Ti", "1a", 0.5464, 0.145, 0.3906], ["Ti", "1a", 0.7107, 0.6037, 0.6191], ["Ti", "1a", 0.803, 0.8811, 0.3741], ["O", "1a", 0.0545, 0.1639, 0.4429], ["O", "1a", 0.1521, 0.4391, 0.2325], ["O", "1a", 0.0967, 0.272, 0.752], ["O", "1a", 0.2063, 0.5736, 0.5653], ["O", "1a", 0.3134, 0.9241, 0.4522], ["O", "1a", 0.3347, 1.0096, 0.7559], ["O", "1a", 0.3989, 0.2137, 0.2563], ["O", "1a", 0.4502, 0.3349, 0.5756], ["O", "1a", 0.5532, 0.6628, 0.4389], ["O", "1a", 0.6023, 0.7772, 0.7509], ["O", "1a", 0.6567, 0.9834, 0.2566], ["O", "1a", 0.6967, 0.0887, 0.5751], ["O", "1a", 0.7976, 0.4111, 0.4523], ["O", "1a", 0.8911, 0.7357, 0.233], ["O", "1a", 0.8667, 0.5418, 0.7556], ["O", "1a", 0.9388, 0.8413, 0.565]], "relaxed_in": "r²SCAN", "starting_structure": "a guess, made by putting other elements into another crystal's structure, and relaxing or resizing it with learned potentials"}, "values": {"host_band_gap_eV": 4.56, "stable_charges": [3, 2, 1, -1], "further_charges_may_be_stable": true, "transition_levels": [{"charges": "+3/+2", "above_valence_band_eV": 1.75, "below_conduction_band_eV": 2.81}, {"charges": "+2/+1", "above_valence_band_eV": 1.76, "below_conduction_band_eV": 2.8}, {"charges": "+1/-1", "above_valence_band_eV": 1.76, "below_conduction_band_eV": 2.8}]}, "ground_state": {"method": "r²SCAN", "program": "our DFT code", "energy_above_hull_meV_per_atom": 0, "magnetic_order": "none"}, "notes_on_the_results": {"notes": ["As the Fermi level rises through the gap, the defect's charge goes from +3 to +2, then +1, then −1. (+3/+2) lies 1.75 eV above the valence-band top and 2.81 eV below the conduction-band bottom. (+2/+1) lies 1.76 eV above the valence-band top and 2.80 eV below the conduction-band bottom. (+1/−1) lies 1.76 eV above the valence-band top and 2.80 eV below the conduction-band bottom. It takes more than one electron at once (negative U), and there the charge 0 lies 0.16 eV higher.", "Counting from the valence-band top, the study from r²SCAN's energies, in the same gap, has (+3/+2) at 1.49 eV; (+2/−1) at 1.64 eV.", "At a charge of −1, it has 4 Ti at 1.89 to 2.33 Å, where O had 4 Ti at 1.97 to 2.35 Å. At a charge of +1, it has 1 O at 1.46 Å and 3 Ti at 2.09 to 2.26 Å, where O had 4 Ti at 1.97 to 2.35 Å (of which 1 Ti is now 3.09 Å away), and lies 0.8 Å off the site, and one O atom has moved 0.8 Å towards the defect's site. At a charge of +2, with one unpaired electron and 61% of the atoms' spin on one N, it has 1 O at 1.37 Å and 1 Ti at 2.36 Å, where O had 4 Ti at 1.97 to 2.35 Å (of which 3 Ti are now 2.21 to 3.18 Å away), and lies 0.9 Å off the site, and one O atom has moved 0.9 Å towards the defect's site. At a charge of +3, it has 2 O at 1.46 Å, where O had 4 Ti at 1.97 to 2.35 Å (of which 4 Ti are now 2.23 to 3.67 Å away), and lies 1.4 Å off the site.", "No charge more positive than +3 was calculated, though it may reach one, so a level may be missing. Only the nearest neighbours are listed, so longer bonds may be left out.", "The charge +2 is stable by only 0.01 eV, which is within this method's error, so it may not be stable at all. In such a compound of Ti, HSE06's gap may be too wide as well as too narrow, and the levels' depths err with it.", "The remaining notes are on the crystal's structure and ground state.", "The crystal's relaxation moved far from the starting structure."], "on_the_method": {"known_error": "Only two deep acceptors' levels were checked, which were 0.06 and 0.13 eV deeper than measured."}}, "run_times": {"this_property": ["Our DFT code, r²SCAN single point (27 atoms, 24 k-points): 28 s on 4 vCPUs (Intel Xeon).", "Our DFT code, HSE06 single point with band energies (27 atoms, 18 k-points, bands at 4 k-points): 3.1 min on 16 vCPUs (Intel Xeon).", "Our DFT code, r²SCAN single point with band energies (27 atoms, 48 k-points, bands at 4 k-points): 10 s on 16 vCPUs (AMD EPYC).", "Our DFT code, r²SCAN DFPT Γ-point phonons, permittivity and Born charges with their ground state (27 atoms, 24 k-points, further k-points of its own for the field's response): 76 s on 16 vCPUs (AMD EPYC).", "pydefect, finite-size charge corrections, 34 runs: 2 to 4 s each on 4 vCPUs, summing to 1.7 min.", "Its runs, timed or not, include those on the perfect crystal, and the semilocal search for the defect's structures."]}}